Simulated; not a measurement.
{"formula": "MnBr2Cl2", "space_group": "C2/c", "property": "magnetic ordering temperature, exchange couplings and magnons", "method": {"name": "r²SCAN+U+rVV10 (U = 1.7 eV on Mn) fit to collinear orders' energies, with a classical Monte Carlo", "program": "The DFT code and UppASD 6.0.2", "known_error": "On oxides and fluorides with a U it was mostly too low, and came within a quarter of the measured ordering temperature for 7 of 9 in our first test but only 1 of 11 in a second, where it gave 0.1 to 2 times the measured one, and it was far too high for a ferromagnetic iodide."}, "notes": ["The couplings are from the energies of collinear orders, with the relaxed crystal held. 14 runs were made, in cells of up to 20 atoms. The k-meshes have 36 to 75 points.", "The Curie–Weiss temperature is much rougher than an ordering temperature, and can have the wrong sign where couplings compete.", "With the same couplings, quantum spins S would have mean-field and Curie–Weiss temperatures (S + 1)/S times as large as these classical ones.", "With a U the couplings and magnons may still be too strong. Classical spins order too low, which can hide that in the temperature.", "The remaining notes are on the crystal's structure and ground state.", "In our tests on five chlorides and bromides, the gap in r²SCAN with a U was up to 1.5 eV too narrow.", "r²SCAN+U+rVV10 can choose the wrong magnetic order, or give one to a crystal that really has none."], "caution": "Some of these results are doubtful; see the notes after them.", "structure": {"cell": {"a": 10.293, "b": 8.936, "c": 6.47, "beta": 102.29}, "sites": [["Mn", "4e", 0, 0.0839, 0.25], ["Br", "8f", 0.1264, 0.3085, 0.3903], ["Cl", "8f", 0.1366, 0.0861, 0.9479]], "relaxed_in": "r²SCAN+U+rVV10 (U = 1.7 eV on Mn)", "starting_structure": "a calculated one, made by putting other elements into a structure from the Materials Project or the Crystallography Open Database and relaxing it with the learned potential PET-OMat"}, "values": {"neel_temperature_K": null}, "ground_state": {"method": "r²SCAN+U+rVV10", "program": "dft", "energy_above_hull_meV_per_atom": 152, "magnetic_order": "antiferromagnetic"}, "notes_on_the_results": {"notes": ["The fit is too poor for any of the figures below to be given as a value. Such a misfit comes from couplings of more than two spins, from orbitals that are filled differently in different orders, or from longer couplings than could be fitted.", "They are fitted to E = −Σ J e·e over pairs of unit vectors, so a positive J favours parallel spins. There are 5 couplings, out to 7.3 Å, which take in those of longer bonds. Of the couplings, 3 are too small to tell from none, and taken as none. The fit misses the energies by 2.0 meV per spin, where those energies span 18 meV per spin. The spins are Mn 4.1 μB, by the orders' net moments.", "The chief couplings in meV, each with the first atom's number of such neighbours and how their spins lie: Mn–Mn −3.61 (2 at 3.57 Å, opposed), −4.82 (2 at 6.22 Å, opposed).", "All of one atom's couplings add up to: Mn +16.9 meV. In such a sum each counts as positive where it favours this order. In the model, parallel spins lie 17 meV per spin above this order, with the structure held.", "In the model this order is stable against every small turn, so no spiral, canting or other order lies lower.", "In a classical Monte Carlo (UppASD) it orders at 41 K, against 65 K in mean field. The Curie–Weiss temperature is −65 K for these classical spins.", "Magnons, by UppASD's linear spin-wave theory without anisotropy: their band is 8.3 meV wide, and long waves travel at 5.3 km/s in the fastest direction and 2.4 in the slowest.", "The remaining notes are on the crystal's structure and ground state.", "The crystal's relaxation moved far from the starting structure.", "The crystal's strongest bonds, judged by their lengths, formed chains before its relaxation, and now form a three-dimensional network."]}, "run_times": {"this_property": ["r²SCAN+U+rVV10 single point, 14 runs (spin-polarised): from 9 s (10 atoms, 75 k-points) to 34 s (20 atoms, 36 k-points) on 16 vCPUs (Intel Xeon), summing to 5.1 min.", "UppASD, classical Heisenberg Monte Carlo temperature scan with the model's ground state and spin waves (2 spins and 4 couplings per cell, supercells of some thousands of spins): 16 s on 16 vCPUs (AMD EPYC).", "Together these used 86 vCPU-minutes."]}}